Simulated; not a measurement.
{"reaction": "[In(H₂O)₆]³⁺ + C₂H₄N₄ ⇌ [In(C₂H₄N₄)(H₂O)₅]³⁺ + H₂O", "what": "Binding of C₂H₄N₄, to give In(III) with 1 × 3-amino-1,2,4-triazole, at a net charge of +3", "ligand": {"name": "3-amino-1,2,4-triazole", "as_a_neutral_molecule": "C₂H₄N₄", "SMILES_without_its_movable_protons,_and_with_its_donors_numbered": "c1[n:3]c(N)[n-:1][n:2]1"}, "about": "An equilibrium in water at 25 °C and infinite dilution, of the sort that decides what wet etches, cleans and polishes dissolve and keep in solution. A complex here has one central atom, and is given in its lowest form found, with whatever number of bound waters that has. Ions and ligands are crossed to fill series, so many of these species would really precipitate, polymerise or react further, or form too slowly to be seen, and none of that is considered.", "series": ["Binding of C₂H₄N₄, to give M(III) with 1 × 3-amino-1,2,4-triazole, at a net charge of +3", "Binding of L, with a charge of 0, to give In(III) with 1 × L, at a net charge of +3", "Binding of C₂H₄N₄, to give In(III) with n × 3-amino-1,2,4-triazole, at a net charge of +3"], "method": {"solvent": "There are two models of the water, both inside a continuum. The fuller one gives each solute 12 explicit outer waters, beyond any that are bound to its centre. The other has no outer waters. The continuum has no hydrogen bonds, and hydrates small or highly charged ions too weakly, so without outer waters a reaction that neutralises charge is often too favourable by many powers of ten.", "structures": "The learned potential OrbMol-v2, with a cheap continuum and corrections from DFT, searched the number of bound waters, the donors, the protons' places, the shape and the conformation. The lowest forms were then relaxed in B3LYP-D4 by PySCF, in C-PCM water with SMD's radii, with def2-SVP on H to F, def2-TZVP on heavier atoms (less the main groups' f functions), and diffuse functions on N, chalcogens and halogens. They were ranked by their free energy in ωB97M-V, the main method, less 8 kJ/mol for each bound water, which is our estimate of its gain from outer waters. The lowest was given outer waters, as were any close second and any likely form with one or two more bound waters, which may last only among outer ones. The lowest of those was then taken, by that method and the potential's vibrations, or by DFT's own where those were in doubt. It's used in every method. The model with no outer waters uses the form from which that cluster was begun, which needn't be its own lowest. Except under its clusters, a species is described below as it is with no outer waters.", "outer_waters": "The learned potential searched about 250 arrangements of the outer waters on that form, and B3LYP-D4 relaxed the whole of the likeliest cluster in which the solute keeps its protons and ligands. Its vibrations are from one-sided differences of DFT's forces, less the potential's estimate of their anharmonic error. A solute X has the chemical potential of X(H₂O)₁₂, less that of (H₂O)₁₂ at a twelfth of the liquid's concentration. One minimum so stands for the liquid's many arrangements. Bound waters may come off as it relaxes, which leaves more than 12 outer ones, and those further ones are subtracted at water's own chemical potential. The solute's conformation isn't searched again among the waters, so it may keep an inner hydrogen bond that they would really open. A free ligand, or an ion with only water's ligands, usually has the mean of two or three independent searches. Any CCSD(T) value with outer waters is ωB97M-V's, plus what CCSD(T) changes in the reaction without them, in which each proton is for this counted as H₃O⁺ less H₂O. There is none if a species has another form among the waters.", "free_energies": "All methods share the terms for nuclear motion: a rigid rotor with B3LYP-D4's unscaled harmonic vibrations, from differences of its forces, with Grimme's free-rotor entropy for modes under about 100 cm⁻¹. Small imaginary wavenumbers, which waters' nearly free turns often give, count as real. The terms include the spin's multiplicity and the symmetry number, which for a complex and its clusters is that of its donors on the nearest ideal polyhedron, halved if it's chiral and its ligand isn't. A linear complex has the whole molecule's, if that is larger. Other forms, conformers and orbital degeneracy aren't counted. Solutes are at 1 mol/L, and water is the pure liquid.", "energies": "Final energies are single points by PySCF, in the def2-TZVPD basis with density fitting, in SMD's continuum of water at 25 °C, with SMD18's radii for Br and I and at least 2 Å for each metal. Elements past Kr have def2's scalar-relativistic core potentials, and there is no other relativity, no spin–orbit coupling and no counterpoise correction. The second continuum is C-PCM, with 1.2 times the van der Waals radii (1.32 Å for H, and at least 2.4 Å for metals) and no surface tensions. The values in a vacuum are on the same structures. There most ions with two or more negative charges don't bind their last electrons, which only the basis holds in. CCSD(T) is a composite estimate of its basis limit in a vacuum, with ωB97M-V's solvation energy added: Hartree–Fock in quadruple zeta, MP2's correlation extrapolated from triple and quadruple zeta (both by PySCF), and Psi4's DLPNO-CCSD(T) less its local MP2 in triple zeta, with its normal cut-offs, but for a tight one on pairs and looser ones on triples. The bases are jun-cc-pV(n+d)Z for H, B to F and Al to Cl, cc-pwCVnZ for the d block, and aug-cc-pwCVnZ less its highest diffuse shell for the heavier p block, with core potentials from Cu on. The d block's outer cores and the heavier p block's d shells are correlated, and other cores are frozen. On 14 small reactions of ours, the local approximation was 0.014 eV (0.6% of their mean size) from canonical CCSD(T) on average, and at most 0.04 eV (3%), and bound every complex a little too weakly.", "water": "With outer waters, a water molecule's chemical potential is the step from (H₂O)₁₂ to (H₂O)₁₃, by the means of about 16 searches of each. Without them, it's that of one molecule in the continuum, at 55.34 mol/L.", "properties": "Charges, spins and Wiberg's bond orders are of ωB97M-V's orbitals in SMD, in intrinsic atomic orbitals that are built on the free atoms' Hartree–Fock orbitals. The frontier levels are that calculation's too, where the lowest empty one is often a diffuse state, and the dipole is about the centre of mass.", "tests": "Of 464 species that were searched again with twice the starts, 13 came out over 14 kJ/mol lower with outer waters, which is 2.5 powers of ten in a constant, and 13 as much higher. The largest fall was 25 kJ/mol. Of 925 searches of outer waters on ions that had several, 1 ended over 25 kJ/mol above their middle one, or the lower of two. Such a stray is left out, but wouldn't be noticed in a complex with a ligand, which nearly always has only one. In 189 reactions with no outer waters, ωB97M-V/def2-QZVPPD was 2.9 kJ/mol from the main method on average (4.2% of their free energies' mean size). In 189 reactions with no outer waters, ωB97M-V by Psi4 was 0.9 kJ/mol from the main method on average (1.3% of their free energies' mean size).", "runs": "The runs below include those on rival forms, whose warnings needn't apply to the forms that are used."}, "results": [{"model": "with 12 outer waters", "equation": "[In(H₂O)₆]³⁺ + C₂H₄N₄ ⇌ [In(C₂H₄N₄)(H₂O)₅]³⁺ + H₂O", "known_error": "Against 553 binding constants that were measured, or follow from measured constants, ωB97M-V's values with 12 outer waters were 2.5 powers of ten off on average (50% of their mean size), with a mean error of +1.8. The other methods' average misses were: PBE0-D3(BJ) 3.3, r²SCAN-D4 2.9, CCSD(T) 2.5 (on 131). Between like-charged cases that differ only in the ion or the ligand, the 2741 changes were off by 67% of their measured mean size, and 92% of the 1754 of a power of ten or more had the right sign. Within one oxidation state, the 2708 changes were off by 67% of their measured mean size, and 92% of the 1736 of a power of ten or more had the right sign. The check of ωB97M-V, whose marks were 2 powers of ten, 50% and 85%, was missed. For the 270 with a ligand that we class, like this one, as binding by one donor, the mean error was +0.3, with a standard deviation of 1.9. For the 17 with this ion, the mean error was +0.4, with a standard deviation of 2.4. Too few have this case's charges or this ligand to give an error for those.", "scatter": "Independent searches of one solute's outer waters scatter by about 6 kJ/mol, which here is a standard deviation of about 1.4 in the value.", "log₁₀ K of binding": {"ωB97M-V": 3.9, "PBE0-D3(BJ)": 3.4, "r²SCAN-D4": 3.3, "CCSD(T)": 3.5}, "agreement": "The 4 methods agree in sign, and span 0.6, or 15% of ωB97M-V's value. They share the structures and the model of the water, whose errors aren't in that spread."}, {"model": "with no outer waters", "equation": "[In(H₂O)₆]³⁺ + C₂H₄N₄ ⇌ [In(C₂H₄N₄)(H₂O)₅]³⁺ + H₂O", "known_error": "Against 553 binding constants that were measured, or follow from measured constants, ωB97M-V's values with no outer waters were 9.3 powers of ten off on average (185% of their mean size), with a mean error of +9.3. The other methods' average misses were: PBE0-D3(BJ) 10.0, r²SCAN-D4 10.1, LC-ωPBE-D3(BJ) 10.4, CCSD(T) 9.1 (on 188). Between like-charged cases that differ only in the ion or the ligand, the 2741 changes were off by 121% of their measured mean size, and 93% of the 1754 of a power of ten or more had the right sign. Within one oxidation state, the 2708 changes were off by 120% of their measured mean size, and 93% of the 1736 of a power of ten or more had the right sign. The check of ωB97M-V, whose marks were 2 powers of ten, 50% and 85%, was missed. For the 270 with a ligand that we class, like this one, as binding by one donor, the mean error was +6.9, with a standard deviation of 5.1. For the 17 with this ion, the mean error was +11.2, with a standard deviation of 5.1. Too few have this case's charges or this ligand to give an error for those.", "log₁₀ K of binding": {"ωB97M-V": 4.3, "PBE0-D3(BJ)": 5.4, "r²SCAN-D4": 4.4, "LC-ωPBE-D3(BJ)": 5.7, "CCSD(T)": 4.0}, "agreement": "The 5 methods agree in sign, and span 1.7, or 40% of ωB97M-V's value. They share the structures and the model of the water, whose errors aren't in that spread.", "in_another_continuum": {"ωB97M-V in C-PCM": 9.3}}], "free_energy's_parts_kJ_per_mol": {"ωB97M-V energy in a vacuum": -275.3, "ωB97M-V SMD solvation": 232.8, "B3LYP-D4 nuclear motion, with spin and symmetry": 17.7, "total with no outer waters": -24.8, "ωB97M-V change to the model with outer waters": 2.6, "total with 12 outer waters": -22.2}, "species": [{"species": "[In(H₂O)₆]³⁺", "spin": "singlet", "coordination_number": 6, "shape": "octahedral", "bonds_to_the_centre": [{"donor": "H₂O", "B3LYP-D4_lengths_Å": [2.191, 2.192, 2.193, 2.193, 2.197, 2.199], "ωB97M-V_bond_orders": [0.33, 0.33, 0.33, 0.33, 0.33, 0.33]}], "ωB97M-V_charges_e": {"In": 1.79, "H₂O, on average": 0.2}, "most_positive_proton": {"on": "O", "ωB97M-V_charge_e": 0.451, "B3LYP-D4_bond_length_Å": 0.974}, "ωB97M-V_levels_eV": {"highest filled": -13.05, "lowest empty": -0.287}, "ωB97M-V_dipole_D": 6.04, "ωB97M-V_SMD_solvation_energy_kJ_per_mol": -1974.4, "CCSD_T1_diagnostic": 0.0109, "B3LYP-D4_zero_point_energy_kJ_per_mol": 389.9, "symmetry_number": 24, "searched": {"relaxations by the learned potential": 264, "constitutions ranked by DFT": 9, "forms that DFT began to relax": 6}, "other_forms": [{"form": "[In(H₂O)₇]³⁺", "spin": "singlet", "shape": "capped trigonal prismatic", "donors": {"H₂O": 7}, "free_energy_above_it_with_no_outer_waters_kJ_per_mol": {"ωB97M-V": 15.3, "PBE0-D3(BJ)": 21.7, "r²SCAN-D4": 11.4, "LC-ωPBE-D3(BJ)": 23.9}}, {"form": "[In(H₂O)₈]³⁺", "spin": "singlet", "shape": "square antiprismatic", "donors": {"H₂O": 8}, "free_energy_above_it_with_no_outer_waters_kJ_per_mol": {"ωB97M-V": 23.5, "PBE0-D3(BJ)": 35.5, "r²SCAN-D4": 18.6, "LC-ωPBE-D3(BJ)": 40.1}}], "forms_compared_with_outer_waters": {"about": "Each is from its own search, and as DFT left it. Their free energies are by ωB97M-V and the learned potential's vibrations, and are unsure by about 10 kJ/mol. ", "forms": [{"form": "[In(H₂O)₆]³⁺", "spin": "singlet", "shape": "octahedral", "donors": {"H₂O": 6}, "free_energy_kJ_per_mol": 0}, {"form": "[In(H₂O)₈]³⁺", "spin": "singlet", "shape": "dodecahedral", "donors": {"H₂O": 8}}]}, "its_clusters_with_outer_waters": [{"hydrogen_bonds_given_to_the_outer_waters": 12, "hydrogen_bonds_taken_from_them": 3, "ωB97M-V_charge_on_them_e": 0.91, "B3LYP-D4_bonds_to_the_centre_Å": {"H₂O": [2.196, 2.199, 2.2, 2.203, 2.204, 2.215]}, "ωB97M-V_chemical_potential_less_that_with_no_outer_waters_kJ_per_mol": -68.6}, {"hydrogen_bonds_given_to_the_outer_waters": 12, "hydrogen_bonds_taken_from_them": 2, "ωB97M-V_charge_on_them_e": 0.98, "B3LYP-D4_bonds_to_the_centre_Å": {"H₂O": [2.168, 2.185, 2.198, 2.198, 2.219, 2.233]}, "ωB97M-V_chemical_potential_less_that_with_no_outer_waters_kJ_per_mol": -74.7}]}, {"species": "C₂H₄N₄", "spin": "singlet", "the_ligands'_movable_protons_are_on": {"ring N (like atom 2)": 1}, "most_positive_proton": {"on": "N", "ωB97M-V_charge_e": 0.373, "B3LYP-D4_bond_length_Å": 1.018}, "ωB97M-V_most_negative_donor's_charge_e": -0.55, "ωB97M-V_levels_eV": {"highest filled": -8.644, "lowest empty": 1.263}, "ωB97M-V_dipole_D": 2.88, "ωB97M-V_SMD_solvation_energy_kJ_per_mol": -58.5, "CCSD_T1_diagnostic": 0.0147, "B3LYP-D4_zero_point_energy_kJ_per_mol": 200.9, "symmetry_number": 1, "searched": {"relaxations by the learned potential": 132, "constitutions ranked by DFT": 3, "forms that DFT began to relax": 3}, "other_forms": [{"form": "C₂H₄N₄", "spin": "singlet", "the_ligands'_movable_protons_are_on": {"ring N (like atom 1)": 1}, "free_energy_above_it_with_no_outer_waters_kJ_per_mol": {"ωB97M-V": -3.2, "PBE0-D3(BJ)": -3.6, "r²SCAN-D4": -3.1, "LC-ωPBE-D3(BJ)": -4.1}}], "forms_compared_with_outer_waters": {"about": "Each is from its own search, and as DFT left it. Their free energies are by ωB97M-V and the learned potential's vibrations, and are unsure by about 10 kJ/mol. ", "forms": [{"form": "C₂H₄N₄", "spin": "singlet", "the_ligands'_movable_protons_are_on": {"ring N (like atom 2)": 1}, "free_energy_kJ_per_mol": 0}, {"form": "C₂H₄N₄", "spin": "singlet", "the_ligands'_movable_protons_are_on": {"ring N (like atom 1)": 1}, "free_energy_kJ_per_mol": 2}]}, "its_clusters_with_outer_waters": [{"hydrogen_bonds_given_to_the_outer_waters": 2, "hydrogen_bonds_taken_from_them": 4, "ωB97M-V_charge_on_them_e": -0.15, "ωB97M-V_chemical_potential_less_that_with_no_outer_waters_kJ_per_mol": 20.0}, {"hydrogen_bonds_given_to_the_outer_waters": 2, "hydrogen_bonds_taken_from_them": 3, "ωB97M-V_charge_on_them_e": -0.11, "ωB97M-V_chemical_potential_less_that_with_no_outer_waters_kJ_per_mol": 19.8}, {"hydrogen_bonds_given_to_the_outer_waters": 1, "hydrogen_bonds_taken_from_them": 3, "ωB97M-V_charge_on_them_e": -0.14, "ωB97M-V_chemical_potential_less_that_with_no_outer_waters_kJ_per_mol": 10.2}]}, {"species": "[In(C₂H₄N₄)(H₂O)₅]³⁺", "spin": "singlet", "coordination_number": 6, "shape": "octahedral", "opposite_each_other": ["H₂O and H₂O", "H₂O and H₂O", "H₂O and ring N (like atom 1) of C₂H₄N₄"], "bonds_to_the_centre": [{"donor": "ring N (like atom 1) of C₂H₄N₄", "B3LYP-D4_lengths_Å": [2.168], "ωB97M-V_bond_orders": [0.45]}, {"donor": "H₂O", "B3LYP-D4_lengths_Å": [2.201, 2.216, 2.22, 2.221, 2.222], "ωB97M-V_bond_orders": [0.32, 0.31, 0.31, 0.31, 0.31]}], "ωB97M-V_charges_e": {"In": 1.69, "C₂H₄N₄": 0.38, "H₂O, on average": 0.19}, "the_ligands'_movable_protons_are_on": {"ring N (like atom 3)": 1}, "most_positive_proton": {"on": "O", "ωB97M-V_charge_e": 0.45, "B3LYP-D4_bond_length_Å": 0.974}, "ωB97M-V_levels_eV": {"highest filled": -9.448, "lowest empty": -0.087}, "ωB97M-V_dipole_D": 8.4, "ωB97M-V_SMD_solvation_energy_kJ_per_mol": -1769.3, "CCSD_T1_diagnostic": 0.0128, "B3LYP-D4_zero_point_energy_kJ_per_mol": 530.5, "symmetry_number": 4, "searched": {"relaxations by the learned potential": 176, "constitutions ranked by DFT": 30, "forms that DFT began to relax": 9}, "other_forms": [{"form": "[In(C₂H₄N₄)(H₂O)₆]³⁺", "spin": "singlet", "shape": "pentagonal bipyramidal", "donors": {"ring N (like atom 1) of C₂H₄N₄": 1, "H₂O": 6}, "the_ligands'_movable_protons_are_on": {"ring N (like atom 3)": 1}, "free_energy_above_it_with_no_outer_waters_kJ_per_mol": {"ωB97M-V": 18.9, "PBE0-D3(BJ)": 24.8, "r²SCAN-D4": 16.3, "LC-ωPBE-D3(BJ)": 27.8}}], "B3LYP-D4_harmonic_wavenumbers_cm⁻¹": "23 33 68 75 86 93 103 107 116 119 127 131 136 141 160 188 204 231 305 308 334 344 358 372 386 457 459 476 482 488 506 585 615 657 658 662 666 700 754 754 838 878 982 1037 1088 1116 1152 1278 1394 1492 1558 1563 1575 1575 1578 1581 1610 1689 3285 3391 3529 3579 3668 3712 3715 3717 3722 3766 3785 3789 3790 3795", "B3LYP-D4_atoms_Å": "In 0.000 0.000 0.000; C 3.056 -1.770 -2.260; N 2.156 -2.768 -2.529; C 1.002 -2.442 -1.889; N -0.127 -3.153 -1.910; N 1.216 -1.280 -1.258; N 2.515 -0.866 -1.499; H 4.075 -1.760 -2.643; H -0.926 -2.840 -1.362; H -0.161 -4.052 -2.379; O 1.805 1.293 0.012; O -0.795 1.137 -1.733; O 0.521 -1.081 1.870; O -1.031 1.517 1.217; O -1.820 -1.263 -0.053; H 2.318 -3.599 -3.098; H 2.477 0.764 -0.489; H 2.187 1.475 0.888; H -1.620 1.628 -1.573; H -0.942 0.611 -2.539; H 1.405 -1.490 1.872; H 0.469 -0.546 2.682; H -0.447 2.141 1.684; H -1.643 1.164 1.888; H -2.614 -0.843 -0.430; H -2.089 -1.643 0.803", "forms_compared_with_outer_waters": {"about": "Each is from its own search, and as DFT left it. Their free energies are by ωB97M-V and the learned potential's vibrations, and are unsure by about 10 kJ/mol. ", "forms": [{"form": "[In(C₂H₄N₄)(H₂O)₅]³⁺", "spin": "singlet", "shape": "octahedral", "donors": {"ring N (like atom 1) of C₂H₄N₄": 1, "H₂O": 5}, "the_ligands'_movable_protons_are_on": {"ring N (like atom 3)": 1}, "free_energy_kJ_per_mol": 0}, {"form": "[In(C₂H₄N₄)(H₂O)₆]³⁺", "spin": "singlet", "shape": "pentagonal bipyramidal", "donors": {"ring N (like atom 1) of C₂H₄N₄": 1, "H₂O": 6}, "the_ligands'_movable_protons_are_on": {"ring N (like atom 3)": 1}, "free_energy_kJ_per_mol": 24}]}, "its_clusters_with_outer_waters": [{"hydrogen_bonds_given_to_the_outer_waters": 11, "hydrogen_bonds_taken_from_them": 2, "ωB97M-V_charge_on_them_e": 0.85, "B3LYP-D4_bonds_to_the_centre_Å": {"ring N (like atom 1) of C₂H₄N₄": [2.21], "H₂O": [2.185, 2.2, 2.211, 2.215, 2.234]}, "ωB97M-V_chemical_potential_less_that_with_no_outer_waters_kJ_per_mol": -61.4}], "the_first_cluster's_B3LYP-D4_atoms_Å": "In 0.000 0.000 0.000; C 2.994 -2.946 -0.774; N 2.214 -3.279 -1.844; C 1.152 -2.434 -1.817; N 0.129 -2.452 -2.693; N 1.288 -1.629 -0.757; N 2.464 -1.958 -0.110; H 3.927 -3.447 -0.527; H -0.415 -1.592 -2.765; H 0.257 -2.981 -3.551; O 1.709 1.345 -0.212; O -0.786 0.289 -2.047; O 0.416 -0.565 2.085; O -1.197 1.706 0.751; O -1.762 -1.346 0.271; H 2.398 -4.021 -2.555; H 1.604 2.157 -0.783; H 2.179 1.629 0.615; H -1.777 0.151 -2.056; H -0.615 1.143 -2.535; H 1.390 -0.599 2.326; H -0.058 0.002 2.742; H -0.924 2.626 0.469; H -2.176 1.633 0.580; H -2.418 -1.204 -0.456; H -2.265 -1.141 1.105; O 1.395 3.518 -1.722; H 0.801 3.265 -2.473; H 2.161 3.974 -2.100; O -0.614 4.173 -0.032; H -0.489 4.871 0.628; H 0.209 4.138 -0.577; O -3.328 -0.313 -1.699; H -3.739 0.328 -1.079; H -4.013 -0.590 -2.355; O -2.609 3.669 -1.909; H -2.016 3.948 -1.176; H -3.111 2.922 -1.546; O 3.107 2.040 1.983; H 2.621 2.481 2.698; H 3.879 2.603 1.812; O 2.749 -5.261 -3.715; H 2.033 -5.906 -3.832; H 2.923 -4.925 -4.609; O 3.028 -0.755 2.350; H 2.993 -1.159 1.445; H 3.258 0.187 2.213; O -3.837 1.304 0.459; H -4.467 2.008 0.675; H -3.866 0.664 1.208; O -1.239 1.056 3.456; H -1.244 1.623 2.656; H -1.117 1.641 4.219; O -0.558 2.615 -3.325; H -0.660 2.623 -4.289; H -1.372 3.041 -2.943; O -3.213 -0.543 2.403; H -3.716 -1.147 2.970; H -2.609 -0.036 2.994; O -5.222 -1.069 -3.522; H -5.418 -2.019 -3.509; H -4.964 -0.887 -4.440"}], "run_times": ["a search by a learned potential (OrbMol-v2, with a cheap continuum), with single points by B3LYP-D4 in C-PCM water in PySCF, 3 runs (3 to 25 atoms): 18 to 179 s each on 8 vCPUs (AMD EPYC).", "relaxation of the likeliest forms by B3LYP-D4 in C-PCM water, in PySCF, 2 runs (19 to 25 atoms): 99 to 591 s each on 8 vCPUs (AMD EPYC, Intel Xeon).", "a search by a learned potential (OrbMol-v2, with a cheap continuum), with single points and forces by B3LYP-D4 in C-PCM water in PySCF, 2 runs (25 to 29 atoms): 411 to 1,825 s each on 8 vCPUs (AMD EPYC).", "relaxation of the likeliest forms by B3LYP-D4 in C-PCM water, in PySCF, 2 runs (3 to 10 atoms): 17 to 81 s each on 4 vCPUs (AMD EPYC).", "vibrations by B3LYP-D4 in C-PCM water, in PySCF, 3 runs (3 to 10 atoms): 5 to 109 s each on 4 vCPUs (AMD EPYC, Intel Xeon).", "def2-TZVPD single points in PySCF, in four functionals in SMD water, and in ωB97M-V also in C-PCM and a vacuum, 10 runs (3 to 26 atoms): 11 to 1,116 s each on 4 vCPUs (AMD EPYC, Intel Xeon).", "vibrations by B3LYP-D4 in C-PCM water, in PySCF, 5 runs (19 to 29 atoms): 238 to 1,410 s each on 16 vCPUs (AMD EPYC, Intel Xeon).", "a search of outer waters by a learned potential (OrbMol-v2, with a cheap continuum), 12 runs (46 to 65 atoms): 559 to 1,576 s each on 32 vCPUs (AMD EPYC, Intel Xeon).", "relaxation with outer waters by B3LYP-D4 in C-PCM water, in PySCF, 10 runs (46 to 61 atoms): 310 to 1,228 s each on 16 vCPUs (AMD EPYC, Intel Xeon).", "def2-TZVPD single points in PySCF, in three functionals in SMD water, 8 runs (46 to 55 atoms): 475 to 1,727 s each on 16 vCPUs (AMD EPYC, Intel Xeon).", "def2-TZVPD single points in PySCF, in three functionals in SMD water, 4 runs (61 to 65 atoms): 846 to 1,423 s each on 32 vCPUs (AMD EPYC, Intel Xeon).", "vibrations with outer waters by B3LYP-D4 in C-PCM water, in PySCF, 10 runs (46 to 62 atoms): 1,449 to 3,088 s each on 32 vCPUs (AMD EPYC, Intel Xeon).", "relaxation of the likeliest forms by B3LYP-D4 in C-PCM water, in PySCF (29 atoms): 1,009 s on 16 vCPUs (Intel Xeon).", "def2-TZVPD single points in PySCF, in four functionals in SMD water, and in ωB97M-V also in C-PCM and a vacuum (29 atoms): 700 s on 8 vCPUs (Intel Xeon).", "relaxation with outer waters by B3LYP-D4 in C-PCM water, in PySCF, 2 runs (62 to 65 atoms): 1,106 to 1,305 s each on 32 vCPUs (AMD EPYC)."]}